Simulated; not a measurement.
{"formula": "Cu3SbS4", "space_group": "Pmn2_1", "property": "plasma frequency and Fermi velocity", "method": {"name": "r²SCAN", "program": "The DFT code and BoltzTraP2 26.3.1", "known_error": "In our tests on 28 metals, its plasma frequencies missed the measured ones by 13% in the median and were mostly too high, most of all in the magnets Fe and FeSn, at 1.7 and 2.6 times the measured."}, "notes": ["BoltzTraP2 interpolated the bands from 2079 irreducible k-points. The sums over the Fermi surface are at 300 K, without spin–orbit coupling. The plasma frequency is Drude's, unscreened. All electrons are taken to have one mean free path λ, which isn't calculated. Correlations that make electrons heavier are left out.", "The remaining notes are on the crystal's structure and ground state.", "A real form can lie above another if it is made at high pressure or temperature. DFT can also misrank two forms, as r²SCAN puts rutile above anatase, and hcp Co above bcc.", "r²SCAN puts Cu's and Ag's filled d levels too high, so such a compound's gap is typically 0.6 to 1.1 eV too narrow, and can close."], "caution": "Some of these results are doubtful; see the notes after them.", "structure": {"cell": {"a": 7.551, "b": 6.544, "c": 6.265}, "sites": [["Cu", "2a", 0, 0.1664, 0], ["Cu", "4b", 0.2514, 0.3317, 0.499], ["Sb", "2a", 0, 0.8332, 0.5025], ["S", "2a", 0, 0.1802, 0.6355], ["S", "2a", 0, 0.8324, 0.1144], ["S", "4b", 0.2388, 0.3429, 0.1351]], "relaxed_in": "r²SCAN", "starting_structure": "a calculated one from the Materials Project"}, "values": {"plasma_frequency_eV": 0.24, "rms_fermi_velocity_1e5_m_per_s": 1.65, "resistivity_times_mean_free_path_1e-16_ohm_m2": null, "lowest_plasma_frequency_eV": 0.21, "highest_plasma_frequency_eV": 0.27, "resistivity_times_mean_free_path_along_best_axis_1e-16_ohm_m2": null, "resistivity_times_mean_free_path_along_worst_axis_1e-16_ohm_m2": null}, "ground_state": {"method": "r²SCAN", "program": "dft", "energy_above_hull_meV_per_atom": 21, "magnetic_order": "none"}, "notes_on_the_results": {"notes": ["The plasma frequency is 0.27 eV along a, 0.23 along b and 0.21 along c, with a root mean square of 0.24.", "The resistivity times λ is 1200 × 10⁻¹⁶ Ω m² along a, 1800 along b and 2200 along c, with a harmonic mean of 1700. A product of over 999 isn't given as a value, since it is only rough, and the k-mesh's noise can make it far too low.", "These figures aren't quite converged: between the two densest k-meshes that were used, the lowest, the middle and the highest plasma frequency differ by 0.01, 0.01 and 0.01 eV, and their root mean square by 5%.", "In this method it has few carriers, whose number rests on a slight overlap of the bands, so these figures are only rough.", "The remaining notes are on the crystal's structure and ground state.", "Another structure of this formula, a measured one (COD 9011133) in space group I-42m, lies 7 meV per atom below the crystal."]}, "run_times": {"this_property": ["r²SCAN single point with band energies, 11 runs (16 atoms, 150 k-points): from 20 s (bands at 54 k-points) to 2.4 min (bands at 784 k-points) on 16 vCPUs (AMD EPYC), summing to 13 min.", "BoltzTraP2, band interpolation and Boltzmann transport, 5 runs (16 atoms, 5 bands): from 2 s (54 irreducible k-points) to 23 s (2,079 irreducible k-points) on 4 vCPUs (Intel Xeon), summing to 33 s.", "Together these used 3.6 vCPU-hours."]}}